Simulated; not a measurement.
{"formula": "CaLaCuTeSe2", "space_group": "Cmcm", "property": "Bader charges", "method": {"name": "r²SCAN+rVV10, with Bader's analysis of the density", "program": "our DFT code", "known_error": "In our tests on over 100 crystals, our DFT code's and VASP's mean charges of an element differed by 0.01 e in the median, and by about 0.3 e at most, in perchlorates, where our DFT code's match a calculation with all the electrons."}, "notes": ["A Bader charge is not an oxidation state: in a salt it's usually smaller, and in an alloy it also counts how the atoms share the space.", "Our own script averages the atoms' charges, and gives any maximum of the density on a bond between two like atoms of a non-metal or metalloid to those atoms.", "The values leave out spin–orbit coupling.", "The remaining notes are on the crystal's structure and ground state.", "r²SCAN+rVV10 puts Cu's and Ag's filled d levels too high, so such a compound's gap is typically 0.6 to 1.1 eV too narrow, and can close."], "structure": {"cell": {"a": 4.146, "b": 13.532, "c": 11.687}, "sites": [["Ca", "4c", 0, 0.2209, 0.25], ["La", "4a", 0, 0, 0], ["Cu", "4c", 0, 0.5241, 0.25], ["Te", "4c", 0, 0.9028, 0.25], ["Se", "8f", 0, 0.361, 0.5882]], "relaxed_in": "r²SCAN+rVV10", "starting_structure": "a calculated one from the Open Quantum Materials Database"}, "values": {"mean_charges_e": {"Ca": 1.51, "La": 1.78, "Cu": 0.18, "Te": -1.07, "Se": -1.2}, "mean_basin_volumes_Å3": {"Ca": 15.0, "La": 21.9, "Cu": 15.5, "Te": 40.7, "Se": 35.5}}, "ground_state": {"method": "r²SCAN+rVV10", "program": "our DFT code", "energy_above_hull_meV_per_atom": 93, "magnetic_order": "none"}, "run_times": {"this_property": ["Our DFT code, r²SCAN+rVV10 single point with Bader charges (12 atoms, 108 k-points): 44 s on 4 vCPUs (AMD EPYC)."]}}